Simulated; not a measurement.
{"formula": "Zr2Co5GaB2", "space_group": "P4/mbm", "property": "orbital make-up of the electronic states", "method": {"name": "r²SCAN, with Löwdin's projections of the states", "program": "our DFT code", "known_error": "In our tests on 61 crystals, our DFT code and VASP agreed within 0.05 eV on a centre and 1 point on a share nine times in ten, but another choice of orbitals often changes a share by 10 to 60% of itself, and typically moves a centre by 0.1 eV, or by 0.3 for an early metal's d and 0.7 for a metal's p."}, "notes": ["Our DFT code projects the states on free atoms' orbitals, made orthogonal by Löwdin's method, and our own script averages over energy, so counts and shares are approximate.", "A shell's centre is the mean energy of the middle 80% of its filled states, over all its element's atoms, and its marks are the means around their 10% and 90% points. Its count includes its share of the bonds, so a formally empty shell has one too.", "Energies are from the Fermi level, and states are counted down to −12 eV, or −17 for Zr 4d, Ga 4s, Ga 4p and B 2p. A shell may have gaps between its marks, so its centre is a mean and needn't be a level. Weight in a distant band can pull a mark far out, and the centre too.", "Densities of states are of both spins, and are converged to about 5%, except beside narrow peaks and in dips. Those at the Fermi level are averaged over about 0.1 eV, so beside a steep edge they take in its tail.", "The rest of the states lies in shells that aren't named, such as most elements' outer s, or in no orbital, as between the atoms. Most metals' empty p shells aren't projected on, so their neighbours' counts and shares take in part of that weight.", "The remaining notes are on the crystal's structure and ground state.", "r²SCAN puts the magnetic metals Cr, Fe and Co too low in energy beside many of their compounds, so one that has been made can seem unstable, most of all where that element is among its competing phases.", "r²SCAN can give a metal moments that are too large, or that the real one lacks, and can choose the wrong order."], "values": {"filled_shells": {"Zr 4d": {"electrons_per_atom": 3.1, "centre_eV": -3.13, "lower_mark_eV": -6.6, "upper_mark_eV": -1.1}, "Co 3d": {"electrons_per_atom": 7.9, "centre_eV": -2.22, "lower_mark_eV": -4.2, "upper_mark_eV": -0.8}, "Ga 4s": {"electrons_per_atom": 1.2, "centre_eV": -7.37, "lower_mark_eV": -9.4, "upper_mark_eV": -4.3}, "Ga 4p": {"electrons_per_atom": 2.6, "centre_eV": -3.57, "lower_mark_eV": -7.0, "upper_mark_eV": -1.3}, "B 2p": {"electrons_per_atom": 2.7, "centre_eV": -4.22, "lower_mark_eV": -6.5, "upper_mark_eV": -1.6}}, "states_at_the_fermi_level_per_eV_per_atom": 0.36, "mean_states_per_eV_per_atom_in_ranges_from_the_fermi_level": {"−1.5 to 0 eV": 0.93, "−0.3 to 0 eV": 0.37, "0 to 0.3 eV": 0.36, "0 to 1.5 eV": 0.68}, "shares_at_the_fermi_level_percent": {"Co 3d": 63, "Zr 4d": 15, "B 2p": 9, "Ga 4p": 4, "Ga 4s": 1, "the rest": 9}, "states_at_the_fermi_level_per_eV_per_atom_of_its_element": {"Zr 4d": 0.27, "Co 3d": 0.45, "Ga 4s": 0.025, "Ga 4p": 0.14, "B 2p": 0.16}}, "structure": {"cell": {"a": 8.717, "c": 3.024}, "sites": [["Zr", "4g", 0.1769, 0.6769, 0], ["Co", "2c", 0, 0.5, 0.5], ["Co", "8j", 0.0684, 0.2234, 0.5], ["Ga", "2a", 0, 0, 0], ["B", "4g", 0.3812, 0.8812, 0]], "relaxed_in": "r²SCAN", "starting_structure": "a calculated one from the Alexandria database"}, "ground_state": {"method": "r²SCAN", "program": "our DFT code", "energy_above_hull_meV_per_atom": 33, "magnetic_order": "antiferromagnetic"}, "notes_on_the_results": {"notes": ["Within 1.5 eV of the Fermi level the density of states, per eV and atom and averaged over about 0.1 eV, is highest (1.70) at the lower end of that range. Within 1.5 eV of the Fermi level it is lowest (0.36) at +0.15 eV."]}, "run_times": {"this_property": ["Our DFT code, r²SCAN single point with density of states (40 atoms, 96 k-points, 704-point k-mesh for the density of states, spin-polarised): 9.9 min on 16 vCPUs (Intel Xeon)."]}}